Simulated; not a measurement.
{"property": "capture of carriers at a defect's level", "host": "α-quartz SiO₂", "formula": "SiO2", "space_group": "P3_221", "defect": "Al on a site of Si next to B on a site of Si", "symbol": "Al_Si–B_Si", "level": "(0/-1)", "method": "Every value is calculated by DFT, and not measured, in our plane-wave PAW DFT code. Each is under its method's name: the screened hybrid HSE06; DD-r²SCAN, which is r²SCAN with a share of 1/ε∞ = 0.417 of unscreened exact exchange; the middle-range hybrid HISS; or plain r²SCAN, whose gap is too narrow. The cell has 144 sites, on r²SCAN's lattice, with one mean-value k-point and smooth cutoffs centred on 510 eV (HSE06 and HISS) and 540 eV (DD-r²SCAN and r²SCAN). Each charge's start came from a search of many sites, shapes and spins in r²SCAN and HSE06, on an earlier build. HSE06 relaxed those starts. To find two states that a downhill path joins, one charge's structure is then given the other charge and relaxed. Each method relaxed both states at those spins, and followed each along the line through the minima, with closed shells kept unpolarised. Lower electronic states were searched for at both minima's structures, and not at the other points. The points take a looser SCF tolerance than the default, which moved a test's energy by under 0.2 meV. Where the carrier leaves its orbital on the defect, the difference of the two curves is extended as a straight line. Levels have Kumagai and Oba's correction (Phys. Rev. B 89, 195205), and count from that method's own band edges. The ions beyond the cell are added, as a second vibration that a point charge displaces, to the relaxation energies, Huang–Rhys factors, light, barriers and cross-sections. Cross-sections follow Alkauskas, Yan and Van de Walle (Phys. Rev. B 90, 075202), on each method's anharmonic curves. All take HSE06's electron–phonon coupling with the bands within 26 meV of the edge, uncorrected for the cell's charge, and a point charge's Sommerfeld factor at HSE06's harmonic mean mass. That analysis is by our own code. There is no spin–orbit coupling, dispersion term, vibrational entropy or narrowing of the gap by vibrations.", "lab_check": {"result": "This kind missed most of the marks that were set before it was compared with measurements. Only its levels passed. The figures are HSE06's, mostly for Si, Ge and GaN, and no gate oxide or silicon nitride was checked.", "levels": "Passed in HSE06 and DD-r²SCAN, and missed in the other two. 55 of 57 were found, and missed by 0.13 eV on average (10% of the gap), and by up to 0.67. DD-r²SCAN's missed by 0.13, HISS's by 0.18 and r²SCAN's by 0.28. Differences within a host missed by 0.14 eV, which is 90% of their mean size, though those over 0.2 eV had the right sign in 93% of pairs. The only three in oxides (Ga₂O₃ and ZnO) were all about 0.4 eV too shallow (34 to 71% of their depth). HSE06's gaps of GaN and AlN are 8% too narrow, and the other hybrids' 5 to 16% too wide. Oxides' gaps may be further off.", "relaxation_energies": "Missed. 20 were too large by 0.17 eV on average (53% of the measured mean), as an offset and not a factor, and the other hybrids' were larger still. In GaN about 0.07 eV of that comes from how the measured ones are defined. Changes within a host were good to 28%, and those over 0.1 eV had the right sign in 96% of pairs. Ten phonon energies were 37% too low, largely as they leave out the ions beyond the cell.", "light": "Missed. All 16 energies were too low, by 0.45 eV on average (17%; DD-r²SCAN's missed by 12% and HISS's by 11%) and by up to 1.3 in ZnO, though changes over 0.2 eV within a host all had the right sign. Ten widths in GaN were within 11% on average, but their order was unreliable.", "cross_sections": "Missed badly. 30 of 44 got a value. The 16 that release under three times their relaxation energy were off by a median factor of 10, and by up to 10⁵. The other 14 were off by a median factor of about 6,000, and by up to 10¹⁰ or more, nearly all too low, as were all 7 at attractive centres.", "barriers": "Missed. The cross-sections' own had a value for only 11, which missed by 0.02 eV on average, or as much as their size. Of the 16 classical barriers on the curves, 8 were under 0.1 eV, and the rest were 0.12 to 2.3 eV. So a high barrier or a small cross-section here doesn't show that the real capture is slow."}, "known_error": "A random sample, of 69 levels of 25 defects, was repeated in HSE06 in a cell about twice as large, at one k-point. In gaps over 2 eV the levels moved by 0.3% of the gap on average, the relaxation energies by 1.5% of their mean and the barriers by 5% of theirs. In narrower gaps those were 1.3%, 7% and 27%, the last mostly in a few cases. Cross-sections typically moved under twofold, but at worst by over 10⁵ (in Ge). By the later, fuller set of those repeats, about one in nine distances between the minima, and one in seven Huang–Rhys factors, moved by 10% or more. Searching 26 crossings in all coordinates changed their barriers by about 20% of their mean, and lowered 5 by over 0.1 eV. In a small cell, VASP's HSE06 repeated 172 sums of the two relaxation energies to 0.3% of their mean in the wider gaps, and to 0.5% in the narrower. In one more it ended in another electronic state, and was 55% higher. A barrier that rests on an extended curve is rough. Searching 61 defects again, with three times the random moves, found a lower state at 7 of their 183 stable charges (4%).", "definitions": "Q is the mass-weighted distance along the straight line from the higher charge's minimum (x = 0) to the lower's (x = 1). A charge's relaxation energy is its energy at the other's structure above its own minimum. Its phonon energy is from the cell's curvature along Q about that minimum, and its Huang–Rhys factor counts the phonons in its relaxation. A barrier on the curves is the least classical energy at which the two states meet, with the carrier at its band's edge. Tunnelling or a crossing off the line can make a real activation energy far lower, and a repulsive centre's field adds to it. Marcus's is (released − λ)²/4λ, for the mean relaxation energy λ, where the two are within twofold. A capture is inverted if it releases more than the final charge's relaxation energy. Light's energies are vertical ones, between the level and that band's edge. They're given where they lie in the gap and both charges keep the carrier on the defect, and don't show that it glows. A width is at half height, for a Gaussian. It takes one vibration along the line for all those in the cell, and so is narrower than they would give wherever soft and stiff ones both take part. A cross-section is for direct capture by many phonons alone, into one final structure, and is the coefficient over √(3kT/m), with the density-of-states mass. It leaves out capture through excited or hydrogen-like states, other vibrations, Auger capture and light, so a real one can be far larger. The carrier is taken to be in its band, though many oxides trap holes by themselves. A host's atom between the sites, with an empty site beside it, has sometimes just swung aside by about 1 Å, with its bonds whole. A small v is a vacancy.", "notes_with_values_in_HSE06_unless_they_name_another_method": ["Some of these results are doubtful; see the notes after them."], "band_gap_eV": {"HSE06": 7.82, "DD-r²SCAN": 10.58, "HISS": 8.97, "r²SCAN": 6.61}, "level_above_valence_band_eV": {"HSE06": 1.85, "DD-r²SCAN": 3.16, "HISS": 2.42, "r²SCAN": 0.79}, "distance_between_the_minima_u½Å": {"HSE06": 8.32, "DD-r²SCAN": 8.52, "HISS": 8.55, "r²SCAN": 8.3}, "longest_move_of_an_atom_Å": {"HSE06": 1.17, "DD-r²SCAN": 1.13, "HISS": 1.15, "r²SCAN": 1.2}, "part_of_each_relaxation_energy_from_ions_beyond_the_cell_eV": 0.33, "states": [{"charge": 0, "net_spin_μB": 0, "structure_in_HSE06": "One O lies between the sites, with 1 O at 1.45 Å and 1 Si at 1.71 Å. One Al lies on a 4-fold site of Si, with 4 O at 1.68 to 2.08 Å. One B lies 0.58 Å from a 4-fold site of Si, with 3 O at 1.33 to 1.47 Å. A 2-fold site of O is empty, 1.20 Å from the O, 4.00 Å from the Al and 2.13 Å from the B.", "relaxation_energy_eV": {"HSE06": 2.23, "DD-r²SCAN": 3.39, "HISS": 3.14, "r²SCAN": 1.01}, "phonon_energy_meV": {"HSE06": 34, "DD-r²SCAN": 35, "HISS": 35, "r²SCAN": 32}, "Huang_Rhys_factor": {"HSE06": 59.0, "DD-r²SCAN": 89.0, "HISS": 82.0, "r²SCAN": 24.0}}, {"charge": -1, "net_spin_μB": 1, "structure_in_HSE06": "One Al lies on a 4-fold site of Si, with 4 O at 1.71 to 1.84 Å. One B lies on a 4-fold site of Si, with 4 O at 1.43 to 1.53 Å. Those two atoms are 3.15 Å apart.", "relaxation_energy_eV": {"HSE06": 5.66, "DD-r²SCAN": 6.36, "HISS": 6.24, "r²SCAN": 5.28}, "phonon_energy_meV": {"HSE06": 33, "DD-r²SCAN": 34, "HISS": 34, "r²SCAN": 32}, "Huang_Rhys_factor": {"HSE06": 170.0, "DD-r²SCAN": 180.0, "HISS": 180.0, "r²SCAN": 160.0}}], "electron_capture": {"reaction": "Al_Si–B_Si(0) + e⁻ → Al_Si–B_Si(-1)", "centre": "neutral", "energy_released_eV": {"HSE06": 5.98, "DD-r²SCAN": 7.42, "HISS": 6.56, "r²SCAN": 5.82}, "barrier_on_the_curves_eV": {"HSE06": 0.02, "HISS": 0.02, "r²SCAN": 0.05}, "Marcus's_barrier_eV": {"DD-r²SCAN": 0.33, "HISS": 0.19}, "emitted_light_eV": {"HSE06": 0.32, "DD-r²SCAN": 1.06, "HISS": 0.31, "r²SCAN": 0.53}, "its_width_at_0_K_eV": {"DD-r²SCAN": 0.76}, "no_cross_section": "No usable electron–phonon coupling was obtained."}, "hole_capture": {"reaction": "Al_Si–B_Si(-1) + h⁺ → Al_Si–B_Si(0)", "centre": "attractive", "energy_released_eV": {"HSE06": 1.85, "DD-r²SCAN": 3.16, "HISS": 2.42, "r²SCAN": 0.79}, "barrier_on_the_curves_eV": {"DD-r²SCAN": 0.03, "r²SCAN": 0.03}, "Marcus's_barrier_eV": {"DD-r²SCAN": 0.15, "HISS": 0.28}, "absorbed_light_that_frees_the_carrier_eV": {"HSE06": 7.51, "DD-r²SCAN": 9.53, "HISS": 8.66, "r²SCAN": 6.07}, "doubts_on_the_cross_section": "A value over 1.0e-14 cm² passes what s-wave scattering allows at 300 K, so it only shows that the capture is very fast.", "direct_multiphonon_cross_section_at_300_K_cm²": {"HSE06": 8.9e-14, "DD-r²SCAN": 8e-13, "HISS": 6.3e-18, "r²SCAN": 1.9e-12}, "its_range_among_the_hybrids_in_decades": 5.1, "in_HSE06": {"coupling_eV_per_u½Å": 0.006, "coupling_taken_at": "Al_Si–B_Si(0)", "Sommerfeld_factor_at_300_K": 63.0, "coefficient_at_300_K_cm³_per_s": 5.1e-07, "cross_section_cm²": {"150 K": 1.4e-13, "450 K": 7.6e-14}, "its_activation_energy_near_300_K_eV": -0.01}}, "agreement_between_methods": {"the_level_lies": {"in the gap's lower half": "HSE06, DD-r²SCAN, HISS and r²SCAN"}, "the_lower_barrier_on_the_curves_is": {"the electron's": "HSE06 and HISS", "the hole's": "DD-r²SCAN", "neither, within 0.05 eV or both too high": "r²SCAN"}, "the_electron's_capture_is": {"inverted": "HSE06, DD-r²SCAN, HISS and r²SCAN"}, "the_hole's_capture_is": {"not inverted": "HSE06, DD-r²SCAN, HISS and r²SCAN"}, "range_of_λ_among_the_hybrids_as_percent_of_its_mean": 21}, "atoms_in_HSE06": {"orbital_that_takes_the_carrier": "By Löwdin's projections at x = 0.5 and one k-point, which can make like atoms differ, it has 46% on O4 (mostly p) and 39% on O1 (mostly p), and 0% on the half of the atoms that is furthest from the defect.", "bonds_and_near_distances_that_change_most_Å_from_0_to_-1": ["O1–O4 1.452 → 2.343", "O1–B1 2.207 → 1.437", "O4–Al1 2.078 → 1.842", "O2–B1 1.326 → 1.444", "Si1–O1 1.706 → 1.594", "O3–B1 1.331 → 1.430"], "columns": "atom | place at x = 0, in Å from the defect's middle | move to x = 1, in Å | moments at x = 0 and 1, in μB | Bader charges likewise", "nearest_atoms": ["Al1 | -2.18 0.36 -0.93 | -0.14 0.01 0.06 | 0.00 0.02 | 2.58 2.59", "B1 | -0.19 0.18 1.31 | 0.42 -0.15 -0.36 | 0.00 0.02 | 2.44 2.46", "O1 | 0.76 -0.34 -0.61 | 0.73 0.13 0.90 | 0.00 0.05 | -0.78 -1.62", "O2 | 0.17 1.14 2.15 | 0.05 -0.08 -0.19 | 0.00 0.07 | -1.65 -1.60", "O3 | -0.50 -1.08 1.61 | 0.16 -0.12 -0.19 | 0.00 0.00 | -1.65 -1.65", "O4 | -0.28 0.54 -0.10 | -0.37 0.12 -0.03 | 0.00 0.79 | -0.92 -0.96", "Si1 | 2.28 0.29 -1.04 | 0.21 -0.03 0.19 | 0.00 0.00 | 3.33 3.35", "O5 | -2.06 -0.83 -2.10 | -0.06 0.04 0.01 | 0.00 0.02 | -1.68 -1.67", "O6 | -2.66 1.86 -1.58 | -0.22 -0.02 0.02 | 0.00 0.00 | -1.68 -1.68", "O7 | -3.16 -0.07 0.41 | -0.16 -0.10 0.00 | 0.00 0.01 | -1.68 -1.67", "O8 | 3.36 0.41 0.13 | 0.60 0.13 -0.36 | 0.00 0.00 | -1.68 -1.68"]}, "curves_in_HSE06": {"columns": "x | Q in u½Å | the cell's energy in eV above its own minimum, of Al_Si–B_Si(0) | of Al_Si–B_Si(-1). Brackets mark a point that the curve leaves out, as one charge's electrons are changing their state there or before it, and a dash one that wasn't obtained.", "points": ["-0.49 | -4.11 | 2.575 | –", "-0.36 | -2.99 | 1.389 | –", "-0.24 | -1.97 | 0.605 | (6.790)", "-0.12 | -1.04 | 0.163 | 6.156", "0.00 | 0.00 | 0.000 | 5.330", "0.10 | 0.83 | 0.094 | 4.515", "0.20 | 1.66 | 0.347 | 3.644", "0.30 | 2.50 | 0.706 | 2.816", "0.40 | 3.33 | 1.108 | 2.087", "0.50 | 4.16 | 1.485 | 1.476", "0.60 | 4.99 | 1.751 | 0.982", "0.70 | 5.82 | 1.871 | 0.593", "0.80 | 6.66 | 1.886 | 0.294", "0.90 | 7.49 | 1.865 | 0.083", "1.00 | 8.32 | 1.893 | 0.000", "1.13 | 9.43 | 2.126 | 0.182", "1.24 | 10.32 | 2.544 | 0.611", "1.36 | 11.31 | (3.314) | 1.405", "1.48 | 12.34 | (4.492) | 2.607"]}, "host_crystal": {"primitive_cell_Å": ["4.9192 0.0000 0.0000", "-2.4596 4.2602 0.0000", "0.0000 0.0000 5.4160"], "supercell_matrix": [[-2, 1, 0], [-2, -3, 0], [2, 1, 2]], "nearest_image_Å": 13, "means_over_directions_in_r²SCAN": {"optical_permittivity": 2.4, "static_permittivity": 4.5, "mean_longitudinal_optical_phonon_meV": 124}, "masses_of_one_band_and_valley_in_HSE06": {"electron": {"density_of_states": 0.49, "harmonic_mean": 0.49}, "hole": {"density_of_states": 4.2, "harmonic_mean": 3.0}}}, "notes_on_the_results": {"notes_with_values_in_HSE06_unless_they_name_another_method": ["This Al_Si–B_Si(0) lies 0.17 eV above the lowest that was found at that charge, and so is metastable. The level between the two charges' lowest states is at 2.01 eV from the valence band's edge.", "At the other charge's structure Al_Si–B_Si(0) has a lower electronic state than the one whose values are given: by 0.79 eV in HSE06 (net spin 2 μB), 1.45 eV in DD-r²SCAN (net spin 2 μB), 1.15 eV in HISS (net spin 2 μB) and 0.47 eV in r²SCAN (net spin 2 μB).", "In HSE06, DD-r²SCAN and HISS an atom moves by over 0.6 Å, so one straight vibration describes the change only roughly.", "In r²SCAN a curve has a hump between the minima, so the straight line is a poor path, and its barriers, phonon energies and cross-sections may be far off.", "A level that involves a strongly relaxed state can depend on the cell. "]}, "run_times": ["HSE06 relaxation and search for lower electronic states in our DFT code, 4 runs (144 atoms): 17 to 44 s each on one H100.", "HSE06 in our DFT code: both charges' relaxations, the points of both curves, and the searches for lower electronic states (144 atoms): 268 s on one H100.", "HSE06 relaxation of the perfect supercell, and band edges in the primitive cell, in our DFT code (144 atoms): 15 s on one H200.", "HSE06 electron–phonon couplings with the band edges in our DFT code (144 atoms): 52 s on one H100.", "DD-r²SCAN in our DFT code: both charges' relaxations, the points of both curves, and the searches for lower electronic states (144 atoms): 422 s on one H100.", "DD-r²SCAN relaxation of the perfect supercell, and band edges in the primitive cell, in our DFT code (144 atoms): 14 s on one H200.", "HISS in our DFT code: both charges' relaxations, the points of both curves, and the searches for lower electronic states (144 atoms): 277 s on one H100.", "HISS relaxation of the perfect supercell, and band edges in the primitive cell, in our DFT code (144 atoms): 24 s on one H200.", "r²SCAN in our DFT code: both charges' relaxations, the points of both curves, and the searches for lower electronic states (144 atoms): 866 s on 32 vCPUs (Intel Xeon 6975P-C).", "r²SCAN relaxation of the perfect supercell, and band edges in the primitive cell, in our DFT code (144 atoms): 10 s on 32 vCPUs (AMD EPYC)."]}